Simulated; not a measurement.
{"formula": "Rb2TlMoCl6", "space_group": "P2_1/m", "property": "Bader charges", "method": {"name": "r²SCAN+U+rVV10 (U = 2.7 eV on Mo), with Bader's analysis of the density", "program": "our DFT code", "known_error": "In our tests on over 100 crystals, our DFT code's and VASP's mean charges of an element differed by 0.01 e in the median, and by about 0.3 e at most, in perchlorates, where our DFT code's match a calculation with all the electrons."}, "notes": ["A Bader charge is not an oxidation state: in a salt it's usually smaller, and in an alloy it also counts how the atoms share the space.", "Our own script averages the atoms' charges, and gives any maximum of the density on a bond between two like atoms of a non-metal or metalloid to those atoms.", "The values leave out spin–orbit coupling.", "The remaining notes are on the crystal's structure and ground state.", "r²SCAN+U+rVV10 can choose the wrong magnetic order, or give one to a crystal that really has none."], "caution": "The crystal's structure or ground state is in some doubt; see the notes after the results.", "structure": {"cell": {"a": 8.014, "b": 7.188, "c": 10.774, "beta": 101.26}, "sites": [["Rb", "2e", 0.1792, 0.25, 0.0551], ["Rb", "2e", 0.2358, 0.25, 0.5144], ["Tl", "2e", 0.6749, 0.25, 0.219], ["Mo", "2e", 0.7938, 0.25, 0.7208], ["Cl", "2e", 0.765, 0.25, 0.9448], ["Cl", "2e", 0.824, 0.25, 0.4963], ["Cl", "4f", 0.0219, 0.0126, 0.7674], ["Cl", "4f", 0.4244, 0.5055, 0.3215]], "relaxed_in": "r²SCAN+U+rVV10 (U = 2.7 eV on Mo)", "starting_structure": "a calculated one from the Alexandria database"}, "values": {"mean_charges_e": {"Rb": 0.88, "Tl": 0.76, "Mo": 1.74, "Cl": -0.71}, "mean_basin_volumes_Å3": {"Rb": 28.4, "Tl": 31.3, "Mo": 14.0, "Cl": 31.1}}, "ground_state": {"method": "r²SCAN+U+rVV10", "program": "our DFT code", "energy_above_hull_meV_per_atom": 15, "magnetic_order": "antiferromagnetic"}, "notes_on_the_results": {"notes": ["The basins leave out 5% of the cell, where the density is under 0.001 electrons per bohr³.", "The remaining notes are on the crystal's structure and ground state.", "The crystal's relaxation began in space group Pmmn with 20 atoms in the primitive cell, and didn't keep that symmetry.", "The gap in r²SCAN+U+rVV10 may be too narrow, but a U on Mo or W can also open a gap in a crystal that is really a metal."]}, "run_times": {"this_property": ["Our DFT code, r²SCAN+U+rVV10 single point with Bader charges (40 atoms, 40 k-points, spin-polarised): 4.3 min on 16 vCPUs (Intel Xeon)."]}}